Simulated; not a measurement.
{"formula": "Na4PuO4(OH)3·2H2O", "space_group": "P-1", "property": "refractive index and optical absorption", "method": {"name": "r²SCAN by independent particles, moved to HSE06's gap, without excitons, local fields, phonons or spin–orbit coupling", "program": "dft", "known_error": "We have no test on magnets, and in our tests on 54 other crystals with direct gaps over 1.2 eV, it missed the refractive index measured below the gap by 3% on average."}, "notes": ["Spin–orbit coupling, which is left out, splits a partly filled f shell, and may change the gap and this spectrum markedly.", "The onsets share the error of HSE06's gap. We have no test on such magnets, and in our tests on four magnetic dioxides of actinides HSE06 missed the measured gap by 0.3 eV on average.", "Coordinates of k are in the reciprocal axes of the conventional cell.", "The remaining notes are on the crystal's structure and ground state.", "A partly filled 5f shell has several states in r²SCAN, and a calculation can end in one that is up to 0.1 eV per atom above the lowest, with another gap and another ranking of the magnetic orders.", "r²SCAN puts the filled 5f levels of plutonium too high and the empty ones too low, so the real gap may be much wider than r²SCAN's, as it was by 1.5 to 2 eV in our tests of three dioxides.", "With spin–orbit coupling a gap in r²SCAN is usually too narrow, so it needn't be nearer the real one than the gap without.", "r²SCAN can choose the wrong magnetic order, or give one to a crystal that really has none."], "caution": "The crystal's structure or ground state is in some doubt; see the notes after the results.", "values": {"refractive_index_at_long_wavelengths": 1.69, "electronic_permittivity": 2.85, "refractive_index_at_589_nm": 1.73, "refractive_index_at_589_nm_by_polarisation": {"at 27° from c": 1.61, "at 62° from b": 1.78, "at 31° from a": 1.8}, "birefringence_at_long_wavelengths": 0.172, "birefringence_at_589_nm": 0.192, "abbe_number": 22, "onset_of_direct_absorption_at_1_per_μm_eV": 3.79, "onset_above_band_gap_eV": 0.17, "onset_of_direct_absorption_at_10_per_μm_eV": 4.07, "direct_absorption_at_589_nm_per_μm": 0, "efficiency_of_an_ideal_solar_cell_0.5_μm_thick_by_direct_absorption_percent": 0.3}, "structure": {"cell": {"a": 5.902, "b": 8.029, "c": 10.823, "alpha": 104.33, "beta": 101.17, "gamma": 106.42}, "sites": [["Na", "2i", 0.0241, 0.2193, 0.0931], ["Na", "2i", 0.1146, 0.3518, 0.4249], ["Na", "2i", 0.2895, 0.0329, 0.584], ["Na", "2i", 0.4465, 0.1591, 0.9243], ["Pu", "2i", 0.1351, 0.9144, 0.2485], ["O", "2i", 0.017, 0.1979, 0.5964], ["O", "2i", 0.0788, 0.9477, 0.7471], ["O", "2i", 0.1081, 0.2722, 0.8958], ["O", "2i", 0.2504, 0.5801, 0.637], ["O", "2i", 0.2566, 0.6327, 0.8836], ["O", "2i", 0.2912, 0.0362, 0.0932], ["O", "2i", 0.3161, 0.4506, 0.2789], ["O", "2i", 0.3515, 0.7812, 0.2411], ["O", "2i", 0.3771, 0.1038, 0.3916], ["H", "2i", 0.0873, 0.3304, 0.6312], ["H", "2i", 0.206, 0.5101, 0.8914], ["H", "2i", 0.2534, 0.6135, 0.7864], ["H", "2i", 0.3511, 0.687, 0.6217], ["H", "2i", 0.327, 0.5688, 0.2665], ["H", "2i", 0.4272, 0.147, 0.1471], ["H", "2i", 0.4895, 0.4545, 0.3096]], "relaxed_in": "r²SCAN", "starting_structure": "a measured one from the Crystallography Open Database"}, "ground_state": {"method": "r²SCAN", "program": "dft", "energy_above_hull_meV_per_atom": 0, "magnetic_order": "ferromagnetic", "kind_of_order_is_decided_in_this_method": false}, "notes_on_the_results": {"notes": ["Every transition is moved up by 1.36 eV, which makes the least direct gap 3.70 eV, as in HSE06. The band gap in HSE06 is 3.62 eV, and without a phonon or the flip of a spin nothing is absorbed between the two.", "The transition across r²SCAN's least direct gap, at the zone-boundary point k = (0.5, −0.5, 0), is forbidden or nearly so: its Kane energy 2|p|²/m is under 0.01 eV. The first transition at that point whose mean Kane energy is 1 eV or more lies 2.79 eV higher.", "Some polarisation reaches 1 per μm at 3.75 eV, and at 3.88 eV all of them do, a spread of 0.13 eV. The first polarisation lies at 23° from a and the last at 38° from c, 84° apart.", "Up to 11 eV, the mean ε₂, smoothed, has 7 peaks, of which the lowest in energy and the most prominent are 2.3 at 4.3 eV, 1.1 at 5.6 eV, 2.6 at 7.4 eV and 2.3 at 8.1 eV.", "In a magnet one shift for all transitions is crude, and those within an ion's own shell, which colour many such crystals, are missing. With Pu, spin–orbit coupling could lower the edge by anything from almost nothing to about 1.2 eV, depending on which states form it. If p, d or f levels of Pu form a band edge, spin–orbit coupling mixes them, which can brighten a weak or forbidden transition, though not one that parity forbids, and can shrink the spread between polarisations. r²SCAN misplaces the f levels of Pu, so the transitions from or to them are unreliable.", "The remaining notes are on the crystal's structure and ground state.", "The ground state's moments on plutonium are the spins alone, without the orbital moments that spin–orbit coupling brings. The real moments on plutonium, and their order, may be quite different, or they may vanish.", "The magnetic order is undecided, since the lowest states are too close to rank with confidence."]}, "run_times": {"this_property": ["HSE06 single point with band energies, 2 runs (42 atoms, 24 k-points, bands at 4 k-points, spin-polarised): 7.5 to 16 min each on 32 vCPUs.", "PBEsol+U single point, 2 runs (42 atoms, 8 k-points, spin-polarised): 47 to 54 s each on 4 vCPUs (AMD EPYC).", "PBEsol+U search for the lowest filling of the orbitals (42 atoms, 8 k-points, spin-polarised, light settings): 49 s on 4 vCPUs (AMD EPYC).", "r²SCAN single point with independent-particle optics, 2 runs (42 atoms, 112 k-points, spin-polarised): 2.6 min (1 k-point for the optics, 80 empty bands) and 22 min (131 empty bands) on 16 vCPUs (AMD EPYC).", "Together these used 19 vCPU-hours."]}}